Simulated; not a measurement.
{"property": "formation energy and charge levels of a defect in a 2D semiconductor or insulator", "host": "monolayer InSe (GaSe type)", "formula": "InSe", "defect": "Ta on a site of In", "symbol": "Ta_In", "series": ["Atoms on a site of In, in monolayer InSe, with what is put in changing", "Monolayers with Ta on the site of a cation, with the host changing"], "method": "Plane-wave PAW DFT in our DFT code, on a free-standing monolayer that repeats only in its plane, with no symmetry and no vibrations. r²SCAN+rVV10 made 105 rough relaxations in a cell of 36 sites at one k-point, from different sites, remade bonds, random moves and net spins, and from the lowest neutral shapes among 120 relaxations in a learned potential. The search had no starts from the learned potential PET-MAD. In 3,051 other cases its starts gave a neutral form over 0.1 eV (4% of a typical gap) below the other first starts' in 1.0%, and such a form of another defect in 2.4%. That test covered only neutral states. r²SCAN+rVV10 relaxed the lowest few at each charge in the main cell of 144 sites at Γ, and HSE06, which has no dispersion here, relaxed the lowest few of those, and each charge's shape at the next. r²SCAN+rVV10 also tried HSE06's lowest. rev-vdW-DF2 relaxed only r²SCAN+rVV10's lowest, or failing that HSE06's. Each of these three functionals has its own lattice, which is held. Forces were brought under 0.025 eV/Å. The charges from −2 to +2 were tried. The screened hybrid is a single point on HSE06's structure. It is r²SCAN with a share of exact exchange that follows the sheet's calculated screening, from 14% at short range to 100% at long range. Spin–orbit coupling is only in the values that name it, which are single points with any moment along the normal. Each listed charge's lowest state in the main cell was tested by our DFT code's search for lower electronic states. A charged cell is corrected to a lone defect by our own form of the dielectric-slab correction (after Komsa and others, Phys. Rev. X 4, 031044), with r²SCAN+rVV10's static polarisabilities and the far atoms' potentials.", "lab_check_and_known_error": "This kind missed its lab check for levels, sites and ionisation energies, and passed it for the type of doping. The levels were measured by tunnelling in Mo and W dichalcogenides on substrates, while these sheets are free, and are themselves uncertain by 0.1 to 0.35 eV. With spin–orbit shifts added, HSE06's one-electron levels missed 21 measured depths by 0.30 eV on average (14% of the gap, against a mark of 10%), mostly by being shallower, and ordered 87% of clearly different pairs rightly. Its charge transition levels missed 12 by 0.29 eV (15%), the screened hybrid's by 0.27 (14%), and both ordered only 55% rightly. HSE06 had the measured type of doping in 24 of 26 cases, and the site, shape or spin in 10 of 14, some of them measured on thicker crystals, and two hosts' ionisation energies missed by 3% on average. Before doubtful measurements were set aside those were 25 of 29, 10 of 15 and, for three hosts, 6%. No formation energy was checked against a measurement. In r²SCAN+rVV10, and mostly in Mo and W dichalcogenides, a cell about twice as large moved formation energies and levels by 0.02 eV on average (under 1% of the mean energy or gap), though a shallow carrier's can move by 0.2. In that functional VASP repeated 49 formation energies to 0.02 eV on average (0.7% of their mean size), and 99 levels to under 0.01 eV (0.3% of the gap). In 59 cases from across this kind, a search with three times the starts found an HSE06 state that was over 0.1 eV lower (4% of a typical gap) at 10 of 195 charges, by up to 0.85 eV, though at none in a Mo or W dichalcogenide.", "definitions": "A defect counts as named while its guests stay near their sites and no other atom leaves its own by most of a bond. Other defects of the same atoms, such as swaps, weren't searched in full. Charge transition levels are thermodynamic, between the lowest shapes and spins found at each charge, and include the weakly screened energy of charging a sheet in vacuum. Of the band gaps, only the screened hybrid's and G₀W₀'s have that energy too, so a level just beyond another method's edge (a negative depth) can be inside a free sheet's gap. The screened hybrid's depths can be a few tenths of an eV too large, as its gap is mostly wider than G₀W₀'s and lacks spin–orbit coupling. A substrate or a dielectric would narrow the gap, and make donors and acceptors shallower. A carrier spreads over the cell if its mean weight on the outer half of the atoms is over 60% of that on all. A charge that is only such a carrier isn't counted, and a method that doesn't hold a charge has no value for its levels. A defect that is positive at mid-gap acts as a donor, and one that is negative as an acceptor, while a neutral one may still be a deep trap. There two charges are given where a level lies within 0.1 eV, and a neutral defect's spread carrier counts as given up. The screening length is 2π times the in-plane polarisability. One-electron levels are Kohn–Sham eigenvalues above that method's valence band, aligned by the far atoms with no charge correction. They're among the ten bands on either side of the last filled one, less those that spread over the cell. Without spin or spin–orbit coupling each holds two electrons. HSE06's solid reservoirs have r²SCAN+rVV10's cells, which are scaled to its own minimum unless they hold layers, chains or molecules. In a limit that is rich in one of the host's elements, the monolayer sets the other's, and no further compound is considered. A method in which the monolayer is unstable against its elements has no such limits. Heights count from the bent sheet, and nearest atoms are in Å from the defect's middle, with z along the normal. Moments are Hirshfeld's. A small v is a vacancy.", "notes": ["Ta_In(-1) has another spin within 0.05 eV in HSE06, so its spin is undecided.", "Ta_In(-2) ended with other moments in r²SCAN+rVV10 with spin–orbit coupling than it started with.", "In the screened hybrid the charge -1 is stable over less than 0.15 eV, which is within the method's error."], "host_values": {"lattice_constants_Å": {"HSE06": [4.039], "r²SCAN+rVV10": [4.007], "rev-vdW-DF2": [4.049]}, "bonds_in_HSE06_Å": {"In–Se": [2.65], "In–In": [2.8]}, "band_gap_eV": {"HSE06": 2.27, "screened hybrid": 3.18, "r²SCAN+rVV10": 2.07, "rev-vdW-DF2": 1.46, "r²SCAN+rVV10 with spin–orbit coupling": 2.05, "G₀W₀ from r²SCAN, on HSE06's structure": 3.02}, "valence_band_from_the_vacuum_eV": {"HSE06": -6.43, "screened hybrid": -6.95, "r²SCAN+rVV10": -6.27, "rev-vdW-DF2": -6.16, "r²SCAN+rVV10 with spin–orbit coupling": -6.24}, "static_screening_length_in_r²SCAN+rVV10_Å": 40.1, "carriers_trapped_by_the_perfect_sheet": {"about": "In the same cells and methods, the sheet with no defect was searched for a pair of holes or of electrons that traps itself, from joined atoms and broken bonds, and in HSE06 for a single carrier, from a few distortions. A positive depth means that they are lower trapped than in the band, and a negative one that the state is metastable. No barrier to trapping was calculated, and none of this was checked against a measurement.", "states": [{"carriers": "a hole", "structure_in_HSE06": "No bond is made or broken. The largest moment is 0.09 μB, on Se.", "transition": "(+1/0)", "above_the_valence_band_eV": {"HSE06": -0.24, "screened hybrid": 0.2}}, {"carriers": "two holes", "structure_in_HSE06": "One In lies 1.09 Å outwards from a site of In, with 3 Se at 2.52 Å. One In lies 1.09 Å outwards from a site of In, with 3 Se at 2.52 Å. Those two sites are 2.80 Å apart, one above the other.", "transition": "(+2/0)", "above_the_valence_band_eV": {"HSE06": -0.41, "screened hybrid": -0.05, "r²SCAN+rVV10": -0.74}}]}, "formation_energy_eV_per_formula_unit": {"HSE06": -1.29, "r²SCAN+rVV10": -1.2, "rev-vdW-DF2": -0.89}}, "formation_energy_when_neutral_eV": {"from bcc Ta and solid In (I4/mmm)": {"HSE06": 2.22, "r²SCAN+rVV10": 2.36, "rev-vdW-DF2": 2.32}, "on the two limits": "They are lower bounds, since a guest's own compounds with the host's elements may form first, which can raise them by several eV.", "In-rich, with Ta from bcc Ta": {"HSE06": 2.22, "r²SCAN+rVV10": 2.36, "rev-vdW-DF2": 2.32}, "Se-rich, with Ta from bcc Ta": {"HSE06": 0.93, "r²SCAN+rVV10": 1.16, "rev-vdW-DF2": 1.43}}, "charge_with_the_Fermi_level_at_mid_gap": {"HSE06": "+1 or 0", "screened hybrid": "0", "r²SCAN+rVV10": "0", "rev-vdW-DF2": "+1"}, "charges_stable_within_the_gap": {"HSE06": [2, 1, 0], "screened hybrid": [2, 1, 0, -1]}, "charge_transition_levels": [{"transition": "(+2/+1)", "from_the_vacuum_eV": {"HSE06": -6.28, "screened hybrid": -6.39, "r²SCAN+rVV10": -6.29, "rev-vdW-DF2": -6.14, "r²SCAN+rVV10 with spin–orbit coupling": -6.29}, "above_the_valence_band_eV": {"HSE06": 0.16, "screened hybrid": 0.55, "r²SCAN+rVV10": -0.02, "rev-vdW-DF2": 0.02, "r²SCAN+rVV10 with spin–orbit coupling": -0.05}, "below_the_conduction_band_eV": {"HSE06": 2.11, "screened hybrid": 2.63, "r²SCAN+rVV10": 2.09, "rev-vdW-DF2": 1.45, "r²SCAN+rVV10 with spin–orbit coupling": 2.09}}, {"transition": "(+1/0)", "from_the_vacuum_eV": {"HSE06": -5.36, "screened hybrid": -5.48, "r²SCAN+rVV10": -5.37, "rev-vdW-DF2": -5.29, "r²SCAN+rVV10 with spin–orbit coupling": -5.36}, "above_the_valence_band_eV": {"HSE06": 1.08, "screened hybrid": 1.47, "r²SCAN+rVV10": 0.9, "rev-vdW-DF2": 0.87, "r²SCAN+rVV10 with spin–orbit coupling": 0.88}, "below_the_conduction_band_eV": {"HSE06": 1.19, "screened hybrid": 1.71, "r²SCAN+rVV10": 1.17, "rev-vdW-DF2": 0.59, "r²SCAN+rVV10 with spin–orbit coupling": 1.17}}, {"transition": "(0/-1)", "from_the_vacuum_eV": {"HSE06": -3.93, "screened hybrid": -3.88, "r²SCAN+rVV10": -4.06, "rev-vdW-DF2": -4.48, "r²SCAN+rVV10 with spin–orbit coupling": -4.07}, "above_the_valence_band_eV": {"HSE06": 2.5, "screened hybrid": 3.06, "r²SCAN+rVV10": 2.21, "rev-vdW-DF2": 1.68, "r²SCAN+rVV10 with spin–orbit coupling": 2.17}, "below_the_conduction_band_eV": {"HSE06": -0.23, "screened hybrid": 0.12, "r²SCAN+rVV10": -0.14, "rev-vdW-DF2": -0.22, "r²SCAN+rVV10 with spin–orbit coupling": -0.13}}, {"transition": "(-1/-2)", "caution": "Some of these results are doubtful; see the notes after them.", "from_the_vacuum_eV": {"HSE06": -3.62, "screened hybrid": -3.65, "r²SCAN+rVV10": -3.61, "rev-vdW-DF2": -3.74, "r²SCAN+rVV10 with spin–orbit coupling": -3.62}, "above_the_valence_band_eV": {"HSE06": 2.81, "screened hybrid": 3.29, "r²SCAN+rVV10": 2.66, "rev-vdW-DF2": 2.42, "r²SCAN+rVV10 with spin–orbit coupling": 2.62}, "below_the_conduction_band_eV": {"HSE06": -0.54, "screened hybrid": -0.11, "r²SCAN+rVV10": -0.59, "rev-vdW-DF2": -0.96, "r²SCAN+rVV10 with spin–orbit coupling": -0.57}, "notes_on_the_results": {"caution": ["At the charge -2 the same atoms were 0.2 eV lower as another defect, in r²SCAN+rVV10's rough search, which isn't counted."]}}], "agreement_of_the_methods": "HSE06, r²SCAN+rVV10 and rev-vdW-DF2 agree on the sign of the formation energy from the elements, and span 0.14 eV, or 6% of the largest. HSE06, screened hybrid, r²SCAN+rVV10 and rev-vdW-DF2 disagree on its charge at mid-gap, though a level lies close to there. From the vacuum, the 4 functionals' (+2/+1) levels span 0.25 eV, or 11% of HSE06's gap. From the vacuum, the 4 functionals' (+1/0) levels span 0.19 eV, or 8% of HSE06's gap. From the vacuum, the 4 functionals' (0/-1) levels span 0.60 eV, or 26% of HSE06's gap. From the vacuum, the 4 functionals' (-1/-2) levels span 0.13 eV, or 6% of HSE06's gap.", "states": [{"charge": 2, "method": "HSE06", "net_spin_μB": 0, "structure": "One Ta lies 0.45 Å outwards from a site of In, with 3 Se at 2.38 Å and 1 In at 2.89 Å.", "Bader_charges_e": ["Ta +1.59"], "one_electron_levels_in_the_gap_eV": {"HSE06": ["1.60 (×2): empty, 48% on Ta, 29% on Se, 22% on In", "2.09 (×2): empty, 38% on Se, 35% on Ta, 27% on In"], "r²SCAN+rVV10 with spin–orbit coupling": ["1.05 (×2): empty", "1.17 (×2): empty", "1.70 (×2): empty", "1.73 (×2): empty"]}, "charge_correction_eV": 2.69, "nearest_atoms": ["Ta 0.00 0.00 1.80", "Se 0.00 2.31 2.36", "Se 2.00 -1.15 2.35", "Se -2.00 -1.15 2.36", "In 0.00 0.00 -1.09"]}, {"charge": 1, "method": "HSE06", "net_spin_μB": 1, "structure": "One Ta lies 0.40 Å outwards and 0.05 Å sideways from a site of In, with 3 Se at 2.41, 2.45 and 2.47 Å and 1 In at 2.87 Å.", "largest_moments_μB": ["Ta 0.77"], "Bader_charges_e": ["Ta +1.48"], "one_electron_levels_in_the_gap_eV": {"HSE06": ["0.63: up, filled, 51% on Ta, 31% on Se, 18% on In", "1.80: up, empty, 50% on Ta, 27% on Se, 23% on In", "2.06: down, empty, 46% on Ta, 27% on In, 27% on Se"], "r²SCAN+rVV10 with spin–orbit coupling": ["0.75: filled", "1.32: empty", "1.57: empty", "1.83: empty", "1.92: empty", "1.96: empty"]}, "charge_correction_eV": 0.68, "nearest_atoms": ["Ta 0.00 0.00 1.79", "Se 2.02 -1.13 2.46", "Se -2.06 -1.09 2.57", "Se -0.06 2.33 2.60", "In -0.02 0.03 -1.08", "In 2.07 3.57 1.34"]}, {"charge": 0, "method": "HSE06", "net_spin_μB": 2, "structure": "One Ta lies 0.38 Å outwards from a site of In, with 3 Se at 2.51 Å and 1 In at 2.85 Å.", "largest_moments_μB": ["Ta 1.48", "In 0.08"], "Bader_charges_e": ["Ta +1.31"], "one_electron_levels_in_the_gap_eV": {"HSE06": ["1.01 (×2): up, filled, 56% on Ta, 27% on Se, 18% on In"], "r²SCAN+rVV10 with spin–orbit coupling": ["1.08: filled", "1.16: filled"]}, "nearest_atoms": ["Ta 0.00 0.00 1.81", "In 0.00 0.00 -1.04", "Se 2.04 -1.18 2.67", "Se -2.04 -1.18 2.67", "Se 0.00 2.35 2.67", "In 2.05 3.51 1.36", "In -2.05 3.51 1.36", "In -4.07 0.02 1.36", "In 2.01 -3.53 1.36", "In -2.02 -3.53 1.36", "In 4.07 0.02 1.36"]}, {"charge": -1, "method": "HSE06", "net_spin_μB": 1, "structure": "One Ta lies 0.49 Å outwards and 0.67 Å sideways from a site of In, with 3 Se at 2.39, 2.52 and 2.64 Å and 3 In at 2.92, 2.98 and 3.56 Å. Of the host's atoms, these have drawn apart: In–Se from 2.65 to 3.28 Å. The sheet bends by 0.1 Å across the cell.", "largest_moments_μB": ["Ta 0.80"], "Bader_charges_e": ["Ta +1.32"], "one_electron_levels_in_the_gap_eV": {"HSE06": ["0.07: up, filled, 65% on Se, 34% on In", "0.19: up, filled, 63% on Se, 33% on In", "0.98: up, filled, 35% on In, 34% on Se, 31% on Ta", "1.18: up, filled, 42% on Ta, 32% on Se, 26% on In", "2.23: up, empty, 40% on Se, 35% on In, 26% on Ta", "0.08: down, filled, 65% on Se, 34% on In", "0.20: down, filled, 62% on Se, 34% on In", "1.13: down, filled, 44% on In, 38% on Se, 18% on Ta"], "r²SCAN+rVV10 with spin–orbit coupling": ["0.10 (×2): filled", "0.24: filled", "0.27: filled", "0.90: filled", "1.00: filled", "1.13: filled", "1.74: empty", "1.85: empty", "1.96: empty"]}, "charge_correction_eV": 0.67, "nearest_atoms": ["Ta 0.00 0.00 1.98", "In 0.14 -0.39 -0.90", "Se 1.94 -1.71 2.48", "Se 0.61 1.78 3.45", "Se -1.82 -1.65 2.52", "In -1.78 2.27 1.25", "In 2.19 2.76 1.49", "In -1.83 -4.13 1.46", "In 2.11 -4.13 1.41", "In 4.14 -0.64 1.44", "In -4.02 -0.57 1.40"], "next_states_found": [{"higher_by_eV": {"HSE06": 0.03}, "net_spin_μB": 3, "structure": "One Ta lies 0.40 Å outwards and 0.46 Å sideways from a site of In, with 3 Se at 2.48 and 2.58 (×2) Å and 3 In at 2.84 and 3.56 (×2) Å."}]}, {"charge": -2, "method": "HSE06", "net_spin_μB": 2, "structure": "One Se lies 1.18 Å outwards and 0.50 Å sideways from a site of Se, with 1 Ta at 2.36 Å and 1 In at 2.86 Å. From it, that site's other neighbours are 1 In at 3.50 Å. One Ta lies 0.66 Å outwards and 0.78 Å sideways from a site of In, with 3 Se at 2.36, 2.62 and 2.66 Å and 3 In at 2.95, 2.98 and 3.08 Å. Those two sites are 2.64 Å apart.", "largest_moments_μB": ["Ta 1.24", "In 0.14", "In 0.10", "Se 0.06"], "Bader_charges_e": ["Se -0.78", "Ta +1.23"], "one_electron_levels_in_the_gap_eV": {"HSE06": ["0.01: up, filled, 64% on Se, 35% on In", "0.06: up, filled, 64% on Se, 35% on In", "0.22: up, filled, 65% on Se, 35% on In", "0.40: up, filled, 57% on Se, 36% on In, 7% on Ta", "1.06: up, filled, 43% on In, 39% on Se, 17% on Ta", "1.32: up, filled, 39% on Ta, 31% on Se, 30% on In", "1.40: up, filled, 47% on Ta, 31% on Se, 22% on In", "0.03: down, filled, 64% on Se, 35% on In", "0.07 (×2): down, filled, 64% on Se, 35% on In", "0.24: down, filled, 65% on Se, 35% on In", "0.50: down, filled, 55% on Se, 38% on In, 7% on Ta", "1.24: down, filled, 46% on In, 40% on Se, 14% on Ta"], "r²SCAN+rVV10 with spin–orbit coupling": ["0.02 (×2): filled", "0.07 (×4): filled", "0.23 (×2): filled", "0.48 (×2): filled", "1.03 (×2): filled", "1.42: filled", "1.51: filled"]}, "charge_correction_eV": 2.74, "nearest_atoms": ["Se 0.33 0.49 3.86", "Ta -0.15 -1.02 2.11", "In -0.17 -1.50 -0.83", "In -1.97 1.16 1.31", "In 1.68 1.38 1.51", "Se -2.08 -2.75 2.57", "Se 1.72 -2.86 2.57", "Se -2.14 3.74 2.50", "Se 3.96 0.53 2.69", "In -2.13 -5.17 1.46", "Se 1.82 3.89 2.58", "In 1.81 -5.22 1.42", "In 3.84 -1.79 1.45", "In -4.23 -1.75 1.40"]}], "lowest_neutral_shapes_of_the_search": [{"method": "r²SCAN+rVV10, roughly, in the small cell", "above_the_lowest_eV": 0.0, "net_spin_μB": 2, "structure": "One Ta lies 0.38 Å outwards from a site of In, with 3 Se at 2.50 Å and 1 In at 2.83 Å."}, {"method": "r²SCAN+rVV10, roughly, in the small cell", "above_the_lowest_eV": 0.41, "net_spin_μB": 0, "structure": "One Ta lies 0.43 Å outwards and 0.33 Å sideways from a site of In, with 3 Se at 2.44 (×2) and 2.50 Å and 1 In at 2.80 Å."}, {"method": "r²SCAN+rVV10, roughly, in the small cell", "above_the_lowest_eV": 0.53, "net_spin_μB": 2, "structure": "One Se lies 1.46 Å inwards and 0.44 Å sideways from a site of Se, with 3 In at 2.71 (×2) and 2.82 Å and 1 Ta at 2.73 Å. One Ta lies 0.17 Å inwards and 0.51 Å sideways from a site of In, with 4 Se at 2.54, 2.56 (×2) and 2.73 Å and 1 In at 2.82 Å. Those two sites are 4.67 Å apart."}], "run_times": ["r²SCAN+rVV10 single point in our DFT code (36 atoms): 12 s on 4 vCPUs (AMD EPYC).", "r²SCAN+rVV10 rough relaxations of the search, up to eight in turn, in our DFT code, 24 runs (36 atoms): 68 to 2,544 s each on 4 vCPUs (AMD EPYC 9755).", "relaxations with a learned potential, and not DFT (36 atoms): 2 s on one shared H100.", "r²SCAN+rVV10 single point in our DFT code, 7 runs (144 atoms): 79 to 400 s each on 16 vCPUs (AMD EPYC, AMD EPYC 9755).", "r²SCAN+rVV10 relaxation in our DFT code, 8 runs (144 atoms): 224 to 1,199 s each on 16 vCPUs (AMD EPYC 9755, Intel Xeon 6975P-C).", "r²SCAN+rVV10 relaxation in our DFT code, in which at least one calculation stopped for want of memory, 2 runs (144 atoms): 492 to 978 s each on 16 vCPUs (AMD EPYC 9755).", "r²SCAN+rVV10 relaxation in our DFT code, 2 runs (144 atoms): 19 to 30 s each on one H100.", "HSE06 single point in our DFT code (144 atoms): 15 s on one H200.", "HSE06 relaxation in our DFT code, 16 runs (144 atoms): 16 to 106 s each on one H100.", "HSE06 search for a lower electronic state in our DFT code, 6 runs (144 atoms): 65 to 100 s each on one H100.", "r²SCAN+rVV10 search for a lower electronic state in our DFT code, 5 runs (144 atoms): 775 to 1,354 s each on 16 vCPUs (AMD EPYC 9755).", "screened hybrid single point in our DFT code (144 atoms): 53 s on one H200.", "screened hybrid single point with a search for a lower electronic state in our DFT code, 5 runs (144 atoms): 105 to 298 s each on one H100.", "rev-vdW-DF2 single point in our DFT code (144 atoms): 48 s on 16 vCPUs (AMD EPYC).", "rev-vdW-DF2 relaxation with a search for a lower electronic state in our DFT code, 5 runs (144 atoms): 224 to 886 s each on 16 vCPUs (AMD EPYC 9755).", "r²SCAN+rVV10 spin–orbit single point in our DFT code (144 atoms): 18 s on one H200.", "r²SCAN+rVV10 spin–orbit single point with a search for a lower electronic state in our DFT code, 5 runs (144 atoms): 32 to 180 s each on one H100."]}